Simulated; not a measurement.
{"step": "CH3CH2CO* → CH3CHCO* + H*", "face": "Co(0001)", "about": "Part of a network of reactions for the thermal atomic layer deposition of Co on itself. The slab was cut from the crystal at rev-vdW-DF2's lattice (a = 2.478, c = 4.003 Å), and is 6.0 Å thick, with its lowest 50% of atoms held. It's a magnet in rev-vdW-DF2, with up to 1.7 μB on an atom, and the learned potentials that proposed its structures take no spin. In rev-vdW-DF2's tests of this slab with Cl, CO and an adatom, a finer k-mesh than the energies' moved an energy of adsorption by up to 0.02 eV (1.2%), a wider cell (where the site was the same) by 0.01 eV (0.7%), and more held layers by 0.02 eV (0.9%), where the percentages are of those energies' mean size. r²SCAN+rVV10 makes the clean slab a stronger magnet than rev-vdW-DF2 does (1.80 μB an atom against 1.67), and can stand apart on it: counted from CH₄ and H₂, it puts a C atom 0.67 eV higher, against at most 0.13 on the pure metals without spin.", "method": "Plane-wave PAW DFT in our DFT code. rev-vdW-DF2 made the structures and vibrations, from starts that learned potentials proposed, and r²SCAN+rVV10, optB88-vdW and RPBE are single points on those structures. optB88-vdW is close kin to rev-vdW-DF2, so their agreement shows little, and RPBE has no dispersion, so it binds large fragments too weakly. A star marks what is adsorbed. Each fragment is alone in its cell on a clean face, where a film that grows is crowded and rough. Energies are electronic, with no zero-point energy unless they say so. The slab is Co64, with its lowest 32 atoms held, in a cell of 0.85 nm² by 22.5 Å, with a dipole correction. Its k-mesh is 2×2 shifted for structures and 3×3 shifted for energies, which are extrapolated from a Gaussian smearing of 0.2 eV. Each energy had a search for lower electronic states. rev-vdW-DF2's also tested for a magnet, and the other methods have spin only where it found one. Wavenumbers are with the slab held still, so by the reduced mass the stretch of a bond to one of its atoms is too low, by up to about half where that atom is much the lighter. Reactants and products are each at their lowest found, and apart, from runs that aren't among those timed here. Atoms count as bonded within 1.22 times the sum of their covalent radii plus 0.1 Å, and hollows of different stacking aren't told apart.", "search": "The learned potential PET-MAD began 18 scans and 40 guesses with the bonds half made, and refined the lowest, which it also tried at 24 other places. Another learned potential climbed from 32 copies of the lowest tops. DFT tried 4 of the lowest paths, and a lower one may exist. Moves between sites and conformers are taken to be faster than the step. One calculator jumped between all these structures, which is the likely cause of any warning on its trajectory's energy.", "known_errors": ["Against 15 barriers of small molecules on Ru, Rh, Ir and NiAl, derived from measurements (three are those of functionals that match molecular beams, one of them RPBE), the mean absolute error was 0.41 eV (46% of the mean size) in rev-vdW-DF2, 0.50 (55%) in r²SCAN+rVV10, 0.35 (39%) in optB88-vdW and 0.16 (18%) in RPBE. On average rev-vdW-DF2 put the 7 from the gas 0.56 eV (77%) too low, the 5 splittings on the surface 0.29 eV (31%) too low and the 3 recombinations 0.28 eV (22%) too high. In rev-vdW-DF2, 29 differences between them of over 0.2 eV (0.87 on average) were 58% off, and 86% had the right sign. So rev-vdW-DF2 missed our pass mark (0.2 eV and 25%, with differences under 50% off and 85% right in sign). RPBE met it. Trends between faces are barely tested. No measured case had a halogen, a precursor or a large ligand, or was on Mo or a silicide.", "A random 162 steps were searched again on PET-MAD alone, about three times as hard and from another seed. In rev-vdW-DF2 its top was over 0.1 eV lower (about 14% of a typical barrier) in 24, and that much higher in 11. Only 10 of the lower ones were converged saddles that lead to the products, and those were at most 0.5 eV lower.", "As a test of the program alone, VASP made r²SCAN+rVV10 single points on the same structures for 1099 steps of smaller fragments without spin. Its barriers differed from our DFT code's by a mean 0.004 eV (0.6% of their mean size), and by at most 0.03."], "outcome": "The top is a saddle that was converged on DFT's forces, with a negative curvature along its mode. DFT relaxations from its two sides gave the structures before and after it. Those could stop at 0.05 eV/Å, so either may be a shelf and no true minimum.", "top_above_the_reactants_eV": {"rev-vdW-DF2": 0.58, "r²SCAN+rVV10": 0.74, "optB88-vdW": 0.67, "RPBE": 0.8, "range": "0.22 eV, 32% of their mean size (0.16 eV without RPBE)"}, "reaction_energy_eV": {"rev-vdW-DF2": 0.06, "r²SCAN+rVV10": 0.12, "optB88-vdW": 0.14, "RPBE": 0.3, "range": "0.24 eV, 155% of their mean size (0.08 eV without RPBE)", "signs": "agree"}, "rates": {"about": "By transition-state theory, at kT/h over the highest in free energy of the top and the two sides, with no tunnelling, diffusion or count of equivalent paths. Where two fragments meet, a constant is per site, and is to be multiplied by both coverages. The adsorbate's atoms vibrate harmonically on a rigid slab, with imaginary modes and those under 50 cm⁻¹ raised to that, which understates the entropy of what is loosely bound.", "°C": [200, 300, 400], "forward": {"rev-vdW-DF2_zero_point_change_to_the_top_eV": -0.16, "rev-vdW-DF2_prefactor_over_the_top_at_300_°C_per_s": "4.0e+12", "log10_rate_constant_per_s": {"rev-vdW-DF2": [8.1, 8.9, 9.5], "r²SCAN+rVV10": [6.4, 7.5, 8.3], "optB88-vdW": [7.1, 8.1, 8.8], "RPBE": [5.8, 7.0, 7.9], "range": [2.3, 1.9, 1.6], "range_without_RPBE": [1.7, 1.4, 1.2]}}, "backward": {"rev-vdW-DF2_zero_point_change_to_the_top_eV": 0.0, "rev-vdW-DF2_prefactor_over_the_top_at_300_°C_per_s": "8.1e+12", "log10_rate_constant_per_s": {"rev-vdW-DF2": [7.2, 8.3, 9.0], "r²SCAN+rVV10": [6.2, 7.4, 8.3], "optB88-vdW": [7.2, 8.2, 9.0], "RPBE": [7.5, 8.5, 9.2], "range": [1.3, 1.1, 0.9], "range_without_RPBE": [1.0, 0.9, 0.7]}}}, "in_rev-vdW-DF2": {"apart": {"CH3CH2CO*": "C to 2 Co; O to 2 Co", "CH3CHCO*": "C to 1 Co; C to 3 Co; O to 1 Co", "H*": "H to 3 Co"}, "along_the_path": {"before": {"eV_against_the_top_on_the_structures_mesh": -0.49, "parting_C5–H6_Å": 1.1, "bonded": "C to 2 Co; O to 2 Co"}, "top": {"eV_against_the_top_on_the_structures_mesh": 0.0, "parting_C5–H6_Å": 1.53, "bonded": "C to 1 Co; H to 1 Co; C to 3 Co; O to 1 Co"}, "after": {"eV_against_the_top_on_the_structures_mesh": -0.33, "parting_C5–H6_Å": 2.36, "bonded": "C to 1 Co; H to 3 Co; C to 3 Co; O to 1 Co"}}, "at_the_top": {"bonds_to_the_slab_Å": {"C5–Co(s)": [2.17], "H6–Co(s)": [1.58], "C8–Co(s)": [1.93, 2.03, 2.31], "O9–Co(s)": [1.94]}, "own_bonds_Å": {"C1–H2": 1.1, "C1–H3": 1.1, "C1–H4": 1.1, "C1–C5": 1.51, "C5–H7": 1.1, "C5–C8": 1.46, "C8–O9": 1.31}, "bader_charge_e": -0.68, "bader_charges_e": {"C1": 0.04, "H2": 0.01, "H3": 0.02, "H4": 0.02, "C5": -0.08, "H6": -0.1, "H7": 0.04, "C8": 0.38, "O9": -1.02}, "work_function_eV": {"clean": 5.21, "with_it": 4.69}, "d_band_centre_of_the_bonded_atoms_when_clean_eV": -1.39, "moment_of_the_cell_μB": {"clean": 106.89, "with_it": 105.21}, "largest_move_of_a_slab_atom_Å": 0.12, "wavenumbers_cm-1": "884i 73 120 148 197 200 267 313 352 442 599 662 890 977 1001 1040 1093 1254 1289 1356 1427 1429 1649 2944 2999 3008 3028", "structure_Å": "C1 0.00 0.00 3.34; H2 -0.07 1.06 3.63; H3 1.03 -0.21 3.01; H4 -0.21 -0.62 4.22; C5 -0.99 -0.32 2.24; H6 -0.74 0.86 1.30; H7 -2.03 -0.03 2.45; C8 -0.85 -1.60 1.55; O9 0.09 -2.44 1.89; Co(s) -0.58 -0.19 0.12; Co(s) 0.73 -2.39 0.06; Co(s) -1.86 -2.32 0.08"}}, "run_times": ["a search for a fragment's poses with the learned potential PET-MAD (73 atoms): 483 s on 16 vCPUs (AMD EPYC).", "a search for a step's saddles with the learned potential PET-MAD (73 atoms): 1,206 s on 16 vCPUs (AMD EPYC).", "rev-vdW-DF2 search for a saddle and its ends in our DFT code, with the learned potential PET-MAD choosing the steps, 2 runs (73 atoms): 578 to 3,331 s each on 16 vCPUs (AMD EPYC, Intel Xeon).", "rev-vdW-DF2 relaxation of a slab in our DFT code (64 atoms): 82 s on 16 vCPUs (Intel Xeon).", "rev-vdW-DF2 single point on a slab in our DFT code, with a search for lower electronic states, 3 runs (64 to 73 atoms): 138 to 359 s each on 16 vCPUs (Intel Xeon).", "r²SCAN+rVV10 single point on a slab in our DFT code, with a search for lower electronic states, 2 runs (64 to 73 atoms): 241 to 336 s each on 16 vCPUs (AMD EPYC).", "optB88-vdW single point on a slab in our DFT code, with a search for lower electronic states, 2 runs (64 to 73 atoms): 228 to 277 s each on 16 vCPUs (AMD EPYC, Intel Xeon).", "RPBE single point on a slab in our DFT code, with a search for lower electronic states, 2 runs (64 to 73 atoms): 124 to 151 s each on 16 vCPUs (AMD EPYC).", "searches for saddles and their ends with a learned potential, and not DFT (73 atoms): 19 s on one shared H100.", "rev-vdW-DF2 force constants of an adsorbate by finite differences in our DFT code, 2 runs (73 atoms): 713 to 1,363 s each on 16 vCPUs (AMD EPYC, Intel Xeon)."]}